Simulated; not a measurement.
{"property": "formation energy and charge levels of a defect in a 2D semiconductor or insulator", "host": "monolayer PtSe₂ (1T)", "formula": "PtSe2", "defect": "Co on a site of Pt beside a vacancy on a site of Se", "symbol": "Co_Pt–v_Se", "series": ["Atoms on a site of Pt, beside a vacancy on a site of Se, in monolayer PtSe₂, with what is put in changing", "Monolayers with Co on the site of a cation beside a vacancy on the site of an anion, with the host changing"], "method": "Plane-wave PAW DFT in our DFT code, on a free-standing monolayer that repeats only in its plane, with no symmetry and no vibrations. r²SCAN+rVV10 made 72 rough relaxations in a cell of 36 sites at one k-point, from different sites, remade bonds, random moves and net spins, and from the lowest neutral shapes among 120 relaxations in a learned potential. The search had no starts from the learned potential PET-MAD. In 3,051 other cases its starts gave a neutral form over 0.1 eV (4% of a typical gap) below the other first starts' in 1.0%, and such a form of another defect in 2.4%. That test covered only neutral states. r²SCAN+rVV10 relaxed the lowest few at each charge in the main cell of 75 sites at Γ, and HSE06, which has no dispersion here, relaxed the lowest few of those, and each charge's shape at the next. r²SCAN+rVV10 also tried HSE06's lowest. rev-vdW-DF2 relaxed only r²SCAN+rVV10's lowest, or failing that HSE06's. Each of these three functionals has its own lattice, which is held. Forces were brought under 0.025 eV/Å. The charges from −2 to +2 were tried. The screened hybrid is a single point on HSE06's structure. It is r²SCAN with a share of exact exchange that follows the sheet's calculated screening, from 6% at short range to 100% at long range. Spin–orbit coupling is only in the values that name it, which are single points with any moment along the normal. Each listed charge's lowest state in the main cell was tested by our DFT code's search for lower electronic states. A charged cell is corrected to a lone defect by our own form of the dielectric-slab correction (after Komsa and others, Phys. Rev. X 4, 031044), with r²SCAN+rVV10's static polarisabilities and the far atoms' potentials.", "lab_check_and_known_error": "This kind missed its lab check for levels, sites and ionisation energies, and passed it for the type of doping. The levels were measured by tunnelling in Mo and W dichalcogenides on substrates, while these sheets are free, and are themselves uncertain by 0.1 to 0.35 eV. With spin–orbit shifts added, HSE06's one-electron levels missed 21 measured depths by 0.30 eV on average (14% of the gap, against a mark of 10%), mostly by being shallower, and ordered 87% of clearly different pairs rightly. Its charge transition levels missed 12 by 0.29 eV (15%), the screened hybrid's by 0.27 (14%), and both ordered only 55% rightly. HSE06 had the measured type of doping in 24 of 26 cases, and the site, shape or spin in 10 of 14, some of them measured on thicker crystals, and two hosts' ionisation energies missed by 3% on average. Before doubtful measurements were set aside those were 25 of 29, 10 of 15 and, for three hosts, 6%. No formation energy was checked against a measurement. In r²SCAN+rVV10, and mostly in Mo and W dichalcogenides, a cell about twice as large moved formation energies and levels by 0.02 eV on average (under 1% of the mean energy or gap), though a shallow carrier's can move by 0.2. In that functional VASP repeated 49 formation energies to 0.02 eV on average (0.7% of their mean size), and 99 levels to under 0.01 eV (0.3% of the gap). In 59 cases from across this kind, a search with three times the starts found an HSE06 state that was over 0.1 eV lower (4% of a typical gap) at 10 of 195 charges, by up to 0.85 eV, though at none in a Mo or W dichalcogenide.", "definitions": "A defect counts as named while its guests stay near their sites and no other atom leaves its own by most of a bond. Other defects of the same atoms, such as swaps, weren't searched in full. Charge transition levels are thermodynamic, between the lowest shapes and spins found at each charge, and include the weakly screened energy of charging a sheet in vacuum. Of the band gaps, only the screened hybrid's and G₀W₀'s have that energy too, so a level just beyond another method's edge (a negative depth) can be inside a free sheet's gap. The screened hybrid's depths can be a few tenths of an eV too large, as its gap is mostly wider than G₀W₀'s and lacks spin–orbit coupling. A substrate or a dielectric would narrow the gap, and make donors and acceptors shallower. A carrier spreads over the cell if its mean weight on the outer half of the atoms is over 60% of that on all. A charge that is only such a carrier isn't counted, and a method that doesn't hold a charge has no value for its levels. A defect that is positive at mid-gap acts as a donor, and one that is negative as an acceptor, while a neutral one may still be a deep trap. There two charges are given where a level lies within 0.1 eV, and a neutral defect's spread carrier counts as given up. The screening length is 2π times the in-plane polarisability. One-electron levels are Kohn–Sham eigenvalues above that method's valence band, aligned by the far atoms with no charge correction. They're among the ten bands on either side of the last filled one, less those that spread over the cell. Without spin or spin–orbit coupling each holds two electrons. HSE06's solid reservoirs have r²SCAN+rVV10's cells, which are scaled to its own minimum unless they hold layers, chains or molecules. In a limit that is rich in one of the host's elements, the monolayer sets the other's, and no further compound is considered. A method in which the monolayer is unstable against its elements has no such limits. Heights count from the bent sheet, and nearest atoms are in Å from the defect's middle, with z along the normal. Moments are Hirshfeld's. A small v is a vacancy.", "notes": ["HSE06 suits metals poorly, so its formation energies that rest on metallic Pt are less sure, though the levels don't rest on that. In HSE06, r²SCAN+rVV10 and rev-vdW-DF2 that metal has a cohesion of about 4.9, 6.1 and 5.9 eV an atom.", "The functionals differ over magnetic metals, and HSE06 suits them least, so formation energies from metallic Co are less sure, though the levels don't rest on that. In HSE06, r²SCAN+rVV10 and rev-vdW-DF2 that metal has 2.0, 1.7 and 1.6 μB, and a cohesion of 3.2, 4.9 and 5.2 eV an atom.", "Co_Pt–v_Se(+1) ended with other moments in rev-vdW-DF2 than it started with.", "Co_Pt–v_Se(0) has opposed moments in HSE06, which favours them, so it may be a broken-symmetry stand-in for the true spin state. Its largest moment is 2.1 μB there, and 0.2 in r²SCAN+rVV10.", "Co_Pt–v_Se(-1) is counted, in r²SCAN+rVV10 and the runs that start from it, with a net spin of 0 μB.", "Co_Pt–v_Se(-1) has opposed moments in HSE06, which favours them, so it may be a broken-symmetry stand-in for the true spin state. Its largest moment is 2.2 μB there, and 0.0 in r²SCAN+rVV10.", "Co_Pt–v_Se(-2) is counted, in r²SCAN+rVV10 and the runs that start from it, with a net spin of 1 μB.", "Co_Pt–v_Se(-2) has opposed moments in HSE06, which favours them, so it may be a broken-symmetry stand-in for the true spin state. Its largest moment is 2.6 μB there, and 1.0 in r²SCAN+rVV10.", "Co_Pt–v_Se(-2) ended with other moments in rev-vdW-DF2 than it started with.", "In HSE06 the level to the charge +2 lies well inside the valence band, and isn't listed."], "host_values": {"lattice_constants_Å": {"HSE06": [3.692], "r²SCAN+rVV10": [3.684], "rev-vdW-DF2": [3.719]}, "bonds_in_HSE06_Å": {"Pt–Se": [2.5]}, "band_gap_eV": {"HSE06": 1.98, "screened hybrid": 2.47, "r²SCAN+rVV10": 1.57, "rev-vdW-DF2": 1.3, "r²SCAN+rVV10 with spin–orbit coupling": 1.4, "G₀W₀ from r²SCAN, on HSE06's structure": 2.35}, "valence_band_from_the_vacuum_eV": {"HSE06": -6.13, "screened hybrid": -6.44, "r²SCAN+rVV10": -5.95, "rev-vdW-DF2": -5.86, "r²SCAN+rVV10 with spin–orbit coupling": -5.75}, "static_screening_length_in_r²SCAN+rVV10_Å": 45.9, "formation_energy_eV_per_formula_unit": {"HSE06": -1.55, "r²SCAN+rVV10": -1.06, "rev-vdW-DF2": -0.88}}, "formation_energy_when_neutral_eV": {"from hcp Co, fcc Pt and solid Se (P3_121)": {"HSE06": 2.44, "r²SCAN+rVV10": 2.63, "rev-vdW-DF2": 2.33}, "on the two limits": "They are lower bounds, since a guest's own compounds with the host's elements may form first, which can raise them by several eV.", "Pt-rich, with Co from hcp Co": {"HSE06": 1.67, "r²SCAN+rVV10": 2.1, "rev-vdW-DF2": 1.89}, "Se-rich, with Co from hcp Co": {"HSE06": 0.89, "r²SCAN+rVV10": 1.56, "rev-vdW-DF2": 1.45}}, "energy_to_part_it_into_its_two_neutral_defects_eV": {"HSE06": 0.72, "r²SCAN+rVV10": 0.38, "rev-vdW-DF2": 0.38}, "charge_with_the_Fermi_level_at_mid_gap": {"HSE06": "0", "screened hybrid": "0", "r²SCAN+rVV10": "0", "rev-vdW-DF2": "0"}, "charges_stable_within_the_gap": {"HSE06": [1, 0, -1], "screened hybrid": [1, 0, -1]}, "charge_transition_levels": [{"transition": "(+1/0)", "from_the_vacuum_eV": {"HSE06": -5.88, "screened hybrid": -5.92, "r²SCAN+rVV10": -5.9, "rev-vdW-DF2": -5.97, "r²SCAN+rVV10 with spin–orbit coupling": -5.88}, "above_the_valence_band_eV": {"HSE06": 0.26, "screened hybrid": 0.53, "r²SCAN+rVV10": 0.05, "rev-vdW-DF2": -0.11, "r²SCAN+rVV10 with spin–orbit coupling": -0.12}, "below_the_conduction_band_eV": {"HSE06": 1.72, "screened hybrid": 1.95, "r²SCAN+rVV10": 1.52, "rev-vdW-DF2": 1.41, "r²SCAN+rVV10 with spin–orbit coupling": 1.52}}, {"transition": "(0/-1)", "caution": "Some of these results are doubtful; see the notes after them.", "from_the_vacuum_eV": {"HSE06": -4.91, "screened hybrid": -4.89, "r²SCAN+rVV10": -4.97, "rev-vdW-DF2": -5.0, "r²SCAN+rVV10 with spin–orbit coupling": -4.95}, "above_the_valence_band_eV": {"HSE06": 1.23, "screened hybrid": 1.55, "r²SCAN+rVV10": 0.98, "rev-vdW-DF2": 0.86, "r²SCAN+rVV10 with spin–orbit coupling": 0.8}, "below_the_conduction_band_eV": {"HSE06": 0.75, "screened hybrid": 0.92, "r²SCAN+rVV10": 0.59, "rev-vdW-DF2": 0.44, "r²SCAN+rVV10 with spin–orbit coupling": 0.59}, "notes_on_the_results": {"caution": ["At the charge -1, r²SCAN+rVV10 has another shape or spin than HSE06, and rev-vdW-DF2 starts from that."]}}, {"transition": "(-1/-2)", "from_the_vacuum_eV": {"HSE06": -3.97, "screened hybrid": -3.78, "r²SCAN+rVV10": -3.65, "rev-vdW-DF2": -3.7, "r²SCAN+rVV10 with spin–orbit coupling": -3.64}, "above_the_valence_band_eV": {"HSE06": 2.17, "screened hybrid": 2.67, "r²SCAN+rVV10": 2.3, "rev-vdW-DF2": 2.16, "r²SCAN+rVV10 with spin–orbit coupling": 2.11}, "below_the_conduction_band_eV": {"HSE06": -0.19, "screened hybrid": -0.19, "r²SCAN+rVV10": -0.73, "rev-vdW-DF2": -0.86, "r²SCAN+rVV10 with spin–orbit coupling": -0.72}, "notes_on_the_results": {"caution": ["At the charge -1, r²SCAN+rVV10 has another shape or spin than HSE06, and rev-vdW-DF2 starts from that. At the charge -2, r²SCAN+rVV10 has another shape or spin than HSE06, and rev-vdW-DF2 starts from that."]}}], "agreement_of_the_methods": "HSE06, r²SCAN+rVV10 and rev-vdW-DF2 agree on the sign of the formation energy from the elements, and span 0.30 eV, or 11% of the largest. HSE06, screened hybrid, r²SCAN+rVV10 and rev-vdW-DF2 agree on its charge at mid-gap. From the vacuum, the 4 functionals' (+1/0) levels span 0.09 eV, or 5% of HSE06's gap. From the vacuum, the 4 functionals' (0/-1) levels span 0.11 eV, or 6% of HSE06's gap. From the vacuum, the 4 functionals' (-1/-2) levels span 0.32 eV, or 16% of HSE06's gap.", "states": [{"charge": 1, "method": "HSE06", "net_spin_μB": 2, "structure": "One Co lies 0.13 Å along the normal and 0.17 Å sideways from a site of Pt, with 5 Se at 2.44 (×4) and 2.51 Å. A site of Se is empty, and around it Pt–Pt is 3.70 Å, against 3.69 Å in the perfect sheet. The two sites are 2.50 Å apart.", "largest_moments_μB": ["Co 2.17", "Se -0.12", "Se -0.11", "Se -0.08", "Se -0.08", "Se 0.08"], "Bader_charges_e": ["Co +0.78"], "one_electron_levels_in_the_gap_eV": {"HSE06": ["0.11: up, filled, 84% on Se, 9% on Pt, 7% on Co", "0.89: up, empty, 63% on Se, 35% on Pt", "1.21: up, empty, 66% on Se, 24% on Pt, 11% on Co", "1.57: up, empty, 63% on Se, 31% on Pt, 6% on Co", "0.82: down, empty, 62% on Se, 35% on Pt", "1.44: down, empty, 57% on Se, 41% on Pt"], "r²SCAN+rVV10 with spin–orbit coupling": ["0.03: filled", "0.31: empty", "0.45: empty", "0.72: empty", "0.80: empty", "0.97: empty", "1.14: empty", "1.29: empty"]}, "charge_correction_eV": 0.71, "nearest_atoms": ["Co -0.01 -1.15 -0.17", "Se 1.78 -2.05 1.24", "Se -1.77 -2.04 1.25", "Se 1.80 0.07 -1.26", "Se -1.79 0.08 -1.27", "Se 0.01 -3.27 -1.50", "Pt 1.86 2.22 -0.05", "Pt -1.85 2.22 -0.05", "Se 0.01 3.27 -1.32", "Pt -1.82 -4.18 -0.06", "Pt 1.84 -4.18 -0.06", "Se 3.64 1.15 1.29", "Se -3.62 1.15 1.29", "Se 1.83 4.30 1.28", "Se -1.82 4.30 1.29", "Pt -3.66 -0.99 -0.01", "Pt 3.68 -0.99 -0.01"], "next_states_found": [{"higher_by_eV": {"HSE06": 0.26}, "net_spin_μB": 0, "structure": "One Co lies 0.05 Å along the normal and 0.07 Å sideways from a site of Pt, with 5 Se at 2.37 (×3) and 2.39 (×2) Å. A site of Se is empty, and around it Pt–Pt is 3.69 Å, against 3.69 Å in the perfect sheet. The two sites are 2.50 Å apart. Its moments are opposed (a broken-symmetry state), so this isn't a true gap between multiplets."}, {"higher_by_eV": {"HSE06": 0.54}, "net_spin_μB": 4, "structure": "One Co lies 0.16 Å along the normal and 0.30 Å sideways from a site of Pt, with 5 Se at 2.42 (×3), 2.43 and 2.52 Å. A site of Se is empty, and around it Pt–Pt is 3.62 Å, against 3.69 Å in the perfect sheet. The two sites are 2.50 Å apart."}]}, {"charge": 0, "method": "HSE06", "net_spin_μB": 1, "structure": "One Co lies 0.13 Å along the normal and 0.10 Å sideways from a site of Pt, with 5 Se at 2.42 (×2), 2.45 (×2) and 2.53 Å. A site of Se is empty, and around it Pt–Pt is 3.62 Å, against 3.69 Å in the perfect sheet. The two sites are 2.50 Å apart.", "largest_moments_μB": ["Co 2.15", "Pt -0.17", "Se -0.17", "Pt -0.17", "Se -0.16", "Se -0.11", "Se -0.11"], "Bader_charges_e": ["Co +0.78"], "one_electron_levels_in_the_gap_eV": {"HSE06": ["0.01: up, filled, 88% on Se, 10% on Pt", "0.16: up, filled, 83% on Se, 9% on Pt, 7% on Co", "1.23: up, empty, 59% on Se, 38% on Pt", "1.40: up, empty, 69% on Se, 16% on Co, 15% on Pt", "1.82: up, empty, 59% on Se, 40% on Pt", "0.43: down, filled, 65% on Se, 32% on Pt", "1.29: down, empty, 56% on Se, 43% on Pt"], "r²SCAN+rVV10 with spin–orbit coupling": ["0.04: filled", "0.21: filled", "0.49: empty", "0.87: empty", "1.15: empty", "1.25: empty", "1.38: empty"]}, "nearest_atoms": ["Co 0.00 -1.12 -0.18", "Se 1.78 -2.06 1.22", "Se -1.78 -2.06 1.22", "Se -1.80 0.05 -1.30", "Se 1.80 0.05 -1.30", "Pt -1.81 2.18 -0.06", "Pt 1.81 2.18 -0.06", "Se 0.00 -3.29 -1.46", "Se 0.00 3.25 -1.34", "Pt -1.83 -4.21 -0.05", "Pt 1.83 -4.21 -0.05", "Se 3.62 1.11 1.29", "Se -3.62 1.11 1.28", "Se -1.81 4.28 1.28", "Se 1.81 4.28 1.28", "Pt 3.67 -1.01 -0.03", "Pt -3.67 -1.01 -0.03"], "next_states_found": [{"higher_by_eV": {"HSE06": 0.12}, "net_spin_μB": 3, "structure": "One Co lies 0.15 Å along the normal and 0.17 Å sideways from a site of Pt, with 5 Se at 2.42 (×2), 2.44 (×2) and 2.53 Å. A site of Se is empty, and around it Pt–Pt is 3.64 Å, against 3.69 Å in the perfect sheet. The two sites are 2.50 Å apart."}, {"higher_by_eV": {"HSE06": 0.3}, "net_spin_μB": 1, "structure": "One Co lies 0.07 Å sideways from a site of Pt, with 5 Se at 2.37 and 2.39 (×4) Å. A site of Se is empty, and around it Pt–Pt is 3.60 Å, against 3.69 Å in the perfect sheet. The two sites are 2.50 Å apart."}]}, {"charge": -1, "method": "HSE06", "net_spin_μB": 2, "structure": "One Co lies 0.14 Å along the normal and 0.11 Å sideways from a site of Pt, with 5 Se at 2.42 (×2), 2.45 (×2) and 2.54 Å. A site of Se is empty, and around it Pt–Pt is 3.64 Å, against 3.69 Å in the perfect sheet. The two sites are 2.50 Å apart.", "largest_moments_μB": ["Co 2.18", "Se 0.35", "Se -0.34", "Pt -0.33", "Pt 0.33", "Se 0.11", "Se -0.10"], "Bader_charges_e": ["Co +0.80"], "one_electron_levels_in_the_gap_eV": {"HSE06": ["0.02: up, filled, 87% on Se, 11% on Pt", "0.15: up, filled, 84% on Se, 10% on Pt, 6% on Co", "0.54: up, filled, 66% on Se, 31% on Pt", "1.49: up, empty, 70% on Se, 16% on Co, 14% on Pt", "1.84: up, empty, 57% on Se, 42% on Pt", "0.47: down, filled, 65% on Se, 33% on Pt", "1.80: down, empty, 55% on Se, 42% on Pt"], "r²SCAN+rVV10 with spin–orbit coupling": ["0.04 (×2): filled", "0.11 (×2): filled", "0.45 (×2): filled", "1.17 (×2): empty"]}, "charge_correction_eV": 0.75, "nearest_atoms": ["Co -0.01 -1.12 -0.17", "Se 1.79 -2.05 1.21", "Se -1.79 -2.05 1.23", "Se -1.79 0.06 -1.29", "Se 1.79 0.06 -1.28", "Pt -1.81 2.18 -0.04", "Pt 1.83 2.19 -0.04", "Se 0.00 -3.31 -1.46", "Se 0.01 3.23 -1.30", "Pt -1.83 -4.21 -0.04", "Pt 1.84 -4.21 -0.04", "Se -3.63 1.12 1.27", "Se 3.65 1.13 1.27", "Se -1.82 4.28 1.26", "Se 1.84 4.29 1.26", "Pt -3.66 -1.01 -0.02", "Pt 3.67 -1.00 -0.03"], "next_states_found": [{"higher_by_eV": {"HSE06": 0.14}, "net_spin_μB": 2, "structure": "One Co lies 0.16 Å along the normal and 0.08 Å sideways from a site of Pt, with 5 Se at 2.50, 2.52 (×2) and 2.59 (×2) Å. A site of Se is empty, and around it Pt–Pt is 3.68 Å, against 3.69 Å in the perfect sheet. The two sites are 2.50 Å apart."}, {"higher_by_eV": {"HSE06": 0.15}, "net_spin_μB": 4, "structure": "One Co lies 0.13 Å along the normal and 0.17 Å sideways from a site of Pt, with 5 Se at 2.42 (×2), 2.44 (×2) and 2.53 Å. A site of Se is empty, and around it Pt–Pt is 3.70 Å, against 3.69 Å in the perfect sheet. The two sites are 2.50 Å apart."}]}, {"charge": -2, "method": "HSE06", "net_spin_μB": 3, "structure": "One Co lies 0.20 Å along the normal and 0.09 Å sideways from a site of Pt, with 5 Se at 2.50 (×2), 2.52 and 2.60 (×2) Å. A site of Se is empty, and around it Pt–Pt is 3.68 Å, against 3.69 Å in the perfect sheet. The two sites are 2.50 Å apart.", "largest_moments_μB": ["Co 2.57", "Pt 0.36", "Se 0.34", "Pt -0.33", "Se -0.32", "Se 0.07", "Se 0.06"], "Bader_charges_e": ["Co +0.88"], "one_electron_levels_in_the_gap_eV": {"HSE06": ["0.04: up, filled, 85% on Se, 12% on Pt", "0.16: up, filled, 79% on Se, 17% on Pt", "0.26: up, filled, 81% on Se, 13% on Pt, 6% on Co", "0.65: up, filled, 67% on Se, 30% on Pt", "0.80: up, filled, 77% on Se, 12% on Pt, 11% on Co", "1.90: up, empty, 57% on Se, 43% on Pt", "0.03: down, filled, 84% on Se, 13% on Pt", "0.08: down, filled, 81% on Se, 13% on Pt, 5% on Co", "0.27: down, filled, 76% on Se, 16% on Pt, 8% on Co", "0.59: down, filled, 65% on Se, 33% on Pt", "1.89: down, empty, 56% on Se, 43% on Pt"], "r²SCAN+rVV10 with spin–orbit coupling": ["0.03: filled", "0.06: filled", "0.24: filled", "0.27: filled", "0.42 (×2): filled", "0.52: filled", "0.56: filled", "0.59: filled", "0.91: filled", "1.27: empty", "1.32: empty"]}, "charge_correction_eV": 3.04, "nearest_atoms": ["Co 0.00 -1.11 -0.24", "Se 1.89 0.09 -1.36", "Se -1.87 -2.09 1.27", "Se 1.87 -2.10 1.28", "Se 0.00 -3.33 -1.42", "Se -1.90 0.10 -1.36", "Pt -1.84 2.19 -0.08", "Pt 1.84 2.19 -0.08", "Se 0.00 3.22 -1.32", "Pt 1.84 -4.23 -0.02", "Pt -1.85 -4.23 -0.02", "Se -3.65 1.12 1.25", "Se 3.64 1.12 1.25", "Se 1.82 4.28 1.26", "Se -1.83 4.28 1.25", "Pt -3.68 -1.01 -0.04", "Pt 3.67 -1.02 -0.03"], "next_states_found": [{"higher_by_eV": {"HSE06": 0.29}, "net_spin_μB": 1, "structure": "One Co lies 0.05 Å along the normal and 0.06 Å sideways from a site of Pt, with 5 Se at 2.38 (×2), 2.41 (×2) and 2.61 Å. A site of Se is empty, and around it Pt–Pt is 3.63 Å, against 3.69 Å in the perfect sheet. The two sites are 2.50 Å apart. Its moments are opposed (a broken-symmetry state), so this isn't a true gap between multiplets."}]}], "lowest_neutral_shapes_of_the_search": [{"method": "r²SCAN+rVV10, roughly, in the small cell", "above_the_lowest_eV": 0.0, "net_spin_μB": 1, "structure": "One Co lies 0.06 Å sideways from a site of Pt, with 5 Se at 2.34 and 2.38 (×4) Å. A site of Se is empty, and around it Pt–Pt is 3.58 Å, against 3.68 Å in the perfect sheet. The two sites are 2.50 Å apart."}, {"method": "r²SCAN+rVV10, roughly, in the small cell", "above_the_lowest_eV": 0.67, "net_spin_μB": 5, "structure": "One Co lies 0.21 Å along the normal and 0.39 Å sideways from a site of Pt, with 5 Se at 2.36, 2.44 (×2) and 2.47 (×2) Å. A site of Se is empty, and around it Pt–Pt is 3.68 Å, against 3.68 Å in the perfect sheet. The two sites are 2.51 Å apart."}], "run_times": ["r²SCAN+rVV10 single point in our DFT code (36 atoms): 16 s on 4 vCPUs (AMD EPYC).", "r²SCAN+rVV10 rough relaxations of the search, up to eight in turn, in our DFT code, 20 runs (35 atoms): 101 to 1,302 s each on 4 vCPUs (AMD EPYC 9755).", "relaxations with a learned potential, and not DFT (35 atoms): 2 s on one shared H100.", "r²SCAN+rVV10 single point in our DFT code, 7 runs (74 to 75 atoms): 33 to 255 s each on 16 vCPUs (AMD EPYC, AMD EPYC 9755).", "r²SCAN+rVV10 relaxation in our DFT code, 14 runs (74 atoms): 107 to 442 s each on 16 vCPUs (AMD EPYC 9755, Intel Xeon 6975P-C).", "HSE06 single point in our DFT code (75 atoms): 15 s on one H200.", "HSE06 relaxation in our DFT code, 21 runs (74 atoms): 12 to 51 s each on one H100.", "HSE06 search for a lower electronic state in our DFT code, 6 runs (74 atoms): 56 to 95 s each on one H100.", "r²SCAN+rVV10 search for a lower electronic state in our DFT code, 7 runs (74 atoms): 462 to 2,628 s each on 16 vCPUs (AMD EPYC 9755, Intel Xeon 6975P-C).", "screened hybrid single point in our DFT code (75 atoms): 23 s on one H200.", "screened hybrid single point with a search for a lower electronic state in our DFT code, 5 runs (74 atoms): 126 to 212 s each on one H100.", "rev-vdW-DF2 single point in our DFT code (75 atoms): 21 s on 16 vCPUs (AMD EPYC).", "rev-vdW-DF2 relaxation with a search for a lower electronic state in our DFT code, 5 runs (74 atoms): 73 to 261 s each on 16 vCPUs (AMD EPYC 9755, Intel Xeon 6975P-C).", "r²SCAN+rVV10 spin–orbit single point in our DFT code (75 atoms): 12 s on one H100.", "r²SCAN+rVV10 spin–orbit single point with a search for a lower electronic state in our DFT code, 5 runs (74 atoms): 19 to 68 s each on one H100."]}